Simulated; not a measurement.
{"step": "Ta(C2H5)Br4* → Ta(C2H4)Br4* + H*", "face": "Al₃Ta(110)", "about": "Part of a network of reactions for the thermal atomic layer deposition of Al3Ta on itself. The slab was cut from the crystal at rev-vdW-DF2's lattice (a = 3.846, c = 8.550 Å), and is 8.1 Å thick, with its lowest 57% of atoms held and Al outermost. In rev-vdW-DF2 it had the lowest surface energy of 23 endings of 9 low-index faces that aren't polar, each in its smallest cell, at chemical potentials midway between those of the film's equilibria with its two neighbouring solids. In rev-vdW-DF2's tests of this slab with Cl, CO and an adatom, a finer k-mesh than the energies' moved an energy of adsorption by up to 0.01 eV (0.7%), a wider cell (where the site was the same) by 0.01 eV (0.6%), and more held layers by 0.04 eV (2.3%), where the percentages are of those energies' mean size.", "method": "Plane-wave PAW DFT in our DFT code. rev-vdW-DF2 made the structures and vibrations, from starts that learned potentials proposed, and r²SCAN+rVV10, optB88-vdW and RPBE are single points on those structures. optB88-vdW is close kin to rev-vdW-DF2, so their agreement shows little, and RPBE has no dispersion, so it binds large fragments too weakly. A star marks what is adsorbed. Each fragment is alone in its cell on a clean face, where a film that grows is crowded and rough. Energies are electronic, with no zero-point energy unless they say so. The slab is Al66Ta18, with its lowest 48 atoms held, in a cell of 1.40 nm² by 27.5 Å, with a dipole correction. Its k-mesh is 2×2 shifted for structures and 3×3 for energies, which are extrapolated from a Gaussian smearing of 0.2 eV. Each energy had a search for lower electronic states. rev-vdW-DF2's also tested for a magnet, and the other methods have spin only where it found one. Wavenumbers are with the slab held still, so by the reduced mass the stretch of a bond to one of its atoms is too low, by up to about half where that atom is much the lighter. Reactants and products are each at their lowest found, and apart, from runs that aren't among those timed here. Atoms count as bonded within 1.22 times the sum of their covalent radii plus 0.1 Å, and hollows of different stacking aren't told apart.", "search": "The learned potential PET-MAD began 18 scans and 40 guesses with the bonds half made, and refined the lowest, which it also tried at 24 other places. Another learned potential climbed from 32 copies of the lowest tops. DFT tried 2 of the lowest paths, and a lower one may exist. Moves between sites and conformers are taken to be faster than the step. One calculator jumped between all these structures, which is the likely cause of any warning on its trajectory's energy.", "known_errors": ["Against 15 barriers of small molecules on Ru, Rh, Ir and NiAl, derived from measurements (three are those of functionals that match molecular beams, one of them RPBE), the mean absolute error was 0.41 eV (46% of the mean size) in rev-vdW-DF2, 0.50 (55%) in r²SCAN+rVV10, 0.35 (39%) in optB88-vdW and 0.16 (18%) in RPBE. On average rev-vdW-DF2 put the 7 from the gas 0.56 eV (77%) too low, the 5 splittings on the surface 0.29 eV (31%) too low and the 3 recombinations 0.28 eV (22%) too high. In rev-vdW-DF2, 29 differences between them of over 0.2 eV (0.87 on average) were 58% off, and 86% had the right sign. So rev-vdW-DF2 missed our pass mark (0.2 eV and 25%, with differences under 50% off and 85% right in sign). RPBE met it. Trends between faces are barely tested. No measured case had a halogen, a precursor or a large ligand, or was on Mo or a silicide.", "In all 26 whole reactions that were checked against tabulated enthalpies (of metal halides, carbonyls and RuO₄), all four methods put the way from the gaseous precursor to the film too far uphill, by a mean 1.6 to 1.9 eV a molecule (47% to 57% of the mean size). Their spread doesn't show this error, and how it's shared among the steps is unknown.", "A random 162 steps were searched again on PET-MAD alone, about three times as hard and from another seed. In rev-vdW-DF2 its top was over 0.1 eV lower (about 14% of a typical barrier) in 24, and that much higher in 11. Only 10 of the lower ones were converged saddles that lead to the products, and those were at most 0.5 eV lower.", "As a test of the program alone, VASP made r²SCAN+rVV10 single points on the same structures for 1099 steps of smaller fragments without spin. Its barriers differed from our DFT code's by a mean 0.004 eV (0.6% of their mean size), and by at most 0.03."], "outcome": "The top is a saddle that was converged on DFT's forces, with a negative curvature along its mode. DFT relaxations from its two sides gave the structures before and after it. Those could stop at 0.05 eV/Å, so either may be a shelf and no true minimum.", "top_above_the_reactants_eV": {"rev-vdW-DF2": 0.54, "r²SCAN+rVV10": 0.77, "optB88-vdW": 0.56, "RPBE": 0.73, "range": "0.23 eV, 35% of their mean size (0.23 eV without RPBE)"}, "reaction_energy_eV": {"rev-vdW-DF2": 0.33, "r²SCAN+rVV10": 0.49, "optB88-vdW": 0.36, "RPBE": 0.58, "range": "0.25 eV, 57% of their mean size (0.16 eV without RPBE)", "signs": "agree"}, "rates": {"about": "By transition-state theory, at kT/h over the highest in free energy of the top and the two sides, with no tunnelling, diffusion or count of equivalent paths. Where two fragments meet, a constant is per site, and is to be multiplied by both coverages. The adsorbate's atoms vibrate harmonically on a rigid slab, with imaginary modes and those under 50 cm⁻¹ raised to that, which understates the entropy of what is loosely bound.", "°C": [200, 300, 400], "forward": {"rev-vdW-DF2_zero_point_change_to_the_top_eV": -0.11, "rev-vdW-DF2_prefactor_over_the_top_at_300_°C_per_s": "2.5e+12", "log10_rate_constant_per_s": {"rev-vdW-DF2": [7.8, 8.6, 9.2], "r²SCAN+rVV10": [5.3, 6.6, 7.5], "optB88-vdW": [7.6, 8.5, 9.1], "RPBE": [5.8, 7.0, 7.8], "range": [2.5, 2.0, 1.7], "range_without_RPBE": [2.5, 2.0, 1.7]}}, "backward": {"rev-vdW-DF2_zero_point_change_to_the_top_eV": 0.07, "rev-vdW-DF2_prefactor_over_the_top_at_300_°C_per_s": "1.7e+13", "log10_rate_constant_per_s": {"rev-vdW-DF2": [10.2, 10.8, 11.2], "r²SCAN+rVV10": [9.4, 10.1, 10.6], "optB88-vdW": [10.3, 10.8, 11.2], "RPBE": [10.9, 11.3, 11.6], "range": [1.5, 1.2, 1.0], "range_without_RPBE": [0.9, 0.7, 0.6]}}}, "in_rev-vdW-DF2": {"apart": {"Ta(C2H5)Br4*": "Ta to 4 Al and 1 Ta; Br to 1 Al (×4)", "Ta(C2H4)Br4*": "Ta to 4 Al and 1 Ta; Br to 1 Al (×3); C to 1 Al", "H*": "H to 2 Al"}, "along_the_path": {"before": {"eV_against_the_top_on_the_structures_mesh": -0.14, "parting_C9–H11_Å": 1.19, "bonded": "Ta to 3 Al and 1 Ta; Br to 1 Al (×4)"}, "top": {"eV_against_the_top_on_the_structures_mesh": 0.0, "parting_C9–H11_Å": 1.57, "bonded": "Ta to 3 Al and 1 Ta; Br to 1 Al (×4)"}, "after": {"eV_against_the_top_on_the_structures_mesh": -0.37, "parting_C9–H11_Å": 2.5, "bonded": "Ta to 1 Al and 1 Ta; Br to 1 Al (×4); H to 1 Al"}}, "at_the_top": {"bonds_to_the_slab_Å": {"Ta1–Al(s)": [2.69, 3.32, 3.39], "Ta1–Ta(s)": [3.46], "Br2–Al(s)": [2.45], "Br3–Al(s)": [2.47], "Br4–Al(s)": [2.54], "Br5–Al(s)": [2.57]}, "own_bonds_Å": {"Ta1–Br2": 2.79, "Ta1–Br3": 2.88, "Ta1–Br4": 2.72, "Ta1–Br5": 2.83, "Ta1–C6": 2.24, "Ta1–C9": 2.41, "C6–C9": 1.44, "Ta1–H11": 1.81}, "bader_charge_e": -2.0, "bader_charges_e": {"Ta1": 1.19, "Br2": -0.68, "Br3": -0.7, "Br4": -0.68, "Br5": -0.67, "C6": -0.27, "C9": -0.13}, "work_function_eV": {"clean": 4.01, "with_it": 4.33}, "d_band_centre_of_the_bonded_atoms_when_clean_eV": 0.47, "largest_move_of_a_slab_atom_Å": 0.16, "wavenumbers_cm-1": "796i 23 35 37 74 81 85 91 98 112 115 124 131 138 145 152 163 194 299 355 512 652 789 818 888 1074 1083 1140 1206 1400 1438 1785 3009 3032 3085 3112", "structure_Å": "Ta1 0.00 0.00 2.10; Br2 2.37 -1.43 2.49; Br3 2.09 1.94 2.50; Br4 -1.23 2.39 2.53; Br5 -2.76 -0.55 2.35; C6 0.18 -0.14 4.33; H7 -0.57 0.53 4.76; H8 1.18 0.00 4.74; C9 -0.27 -1.47 4.00; H10 -1.30 -1.75 4.20; H11 -0.36 -1.74 2.46; H12 0.44 -2.30 4.11; Ta(s) 0.70 0.53 -1.24; Al(s) 2.08 -1.58 0.06; Al(s) -0.66 2.63 0.07; Al(s) -0.65 -1.71 0.13; Al(s) 2.09 2.61 0.13; Al(s) -3.39 -1.60 0.09"}}, "run_times": ["a search for a fragment's poses with the learned potential PET-MAD (96 atoms): 1,736 s on 16 vCPUs (Intel Xeon).", "a search for a step's saddles with the learned potential PET-MAD (96 atoms): 2,378 s on 16 vCPUs (AMD EPYC).", "rev-vdW-DF2 search for a saddle and its ends in our DFT code, with the learned potential PET-MAD choosing the steps, 2 runs (96 atoms): 754 to 1,448 s each on 16 vCPUs (Intel Xeon).", "rev-vdW-DF2 relaxation of a slab in our DFT code (84 atoms): 35 s on 16 vCPUs (AMD EPYC).", "rev-vdW-DF2 single point on a slab in our DFT code, with a search for lower electronic states, 3 runs (84 to 96 atoms): 17 to 311 s each on 16 vCPUs (AMD EPYC).", "r²SCAN+rVV10 single point on a slab in our DFT code, with a search for lower electronic states, 2 runs (84 to 96 atoms): 101 to 318 s each on 16 vCPUs (AMD EPYC, Intel Xeon).", "optB88-vdW single point on a slab in our DFT code, with a search for lower electronic states, 2 runs (84 to 96 atoms): 38 to 107 s each on 16 vCPUs (AMD EPYC).", "RPBE single point on a slab in our DFT code, with a search for lower electronic states, 2 runs (84 to 96 atoms): 43 to 233 s each on 16 vCPUs (AMD EPYC, Intel Xeon).", "searches for saddles and their ends with a learned potential, and not DFT (96 atoms): 29 s on one shared H100.", "rev-vdW-DF2 force constants of an adsorbate by finite differences in our DFT code, 2 runs (96 atoms): 1,101 to 1,121 s each on 16 vCPUs (Intel Xeon)."]}